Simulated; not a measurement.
{"formula": "ErNiSb", "space_group": "F-43m", "property": "band gap under pressure", "method": {"name": "r²SCAN, from cells of slightly less and more volume with the shape and atoms relaxed, at 0 K", "program": "our DFT code", "known_error": "In our tests of r²SCAN on nine mostly stiff crystals without moments, the gap's dE/d ln V was on average 1.0 eV from the measured one and its dE/dP 7 meV per GPa, though a soft crystal's error per GPa can be many times that; none of those tests used our PAW files with 4f in the core."}, "notes": ["With 4f held in the core, the band edges are those of the other electrons, and the real crystal may have a 4f level between them.", "The slopes leave out spin–orbit coupling, which can change them.", "The remaining notes are on the crystal's structure and ground state.", "Er is calculated as trivalent, with its 4f electrons held in the core, so their moment and levels are left out. Its PAW file is pslibrary's, regenerated with an added f projector that was set by agreement with VASP.", "The ground state's values with spin–orbit coupling are our DFT code's without it, plus the changes that VASP finds in r²SCAN, since our DFT code can't add it with our PAW files that hold 4f electrons in the core."], "caution": "Some of these results are doubtful; see the notes after them.", "values": {"gap_slope_with_pressure_meV_per_GPa": 5.3, "gap_slope_with_log_volume_eV": -0.54, "least_direct_gap_slope_with_log_volume_eV": -1.74, "hydrostatic_bulk_modulus_GPa": 103}, "structure": {"cell": {"a": 6.268}, "sites": [["Er", "4a", 0, 0, 0], ["Ni", "4c", 0.25, 0.25, 0.25], ["Sb", "4b", 0.5, 0.5, 0.5]], "relaxed_in": "r²SCAN", "starting_structure": "a measured one from the Crystallography Open Database"}, "ground_state": {"method": "r²SCAN", "program": "our DFT code", "energy_above_hull_meV_per_atom": 0, "band_gap_eV": 0.38, "band_gap_with_spin_orbit_eV": 0.37, "magnetic_order_without_4f_moments": "none"}, "notes_on_the_results": {"notes": ["With 1% less and more volume (steps of 0.01 in ln V), and the shape and atoms relaxed, the pressure changes by +1.06 and −1.01 GPa, which is a bulk modulus of 103 GPa.", "The r²SCAN gap changes by +6 meV when squeezed and by −5 meV when stretched, so dE/d ln V is −0.54 eV and dE/dP is 5.3 meV per GPa.", "The least direct gap changes by +18 meV when squeezed and by −17 meV when stretched, so its dE/d ln V is −1.74 eV and its dE/dP is 16.9 meV per GPa.", "A slope of under 1 eV in the volume is within the method's error, so even its sign is unsure.", "The remaining notes are on the crystal's structure and ground state.", "Without spin–orbit coupling, a narrow gap in r²SCAN of a compound of Sb, Te, Hg or Tl can be too wide as well as too narrow."]}, "run_times": {"this_property": ["Our DFT code, r²SCAN relaxation in a fixed cell, 3 runs (3 atoms, 9×9×9 k-mesh, 1 step): 6 to 8 s each on 4 vCPUs (AMD EPYC), summing to 21 s.", "Our DFT code, r²SCAN single point with band energies, 3 runs (3 atoms, 7×7×7 k-mesh, bands at 34 k-points): 5 to 7 s each on 4 vCPUs (AMD EPYC), summing to 19 s.", "Together these used 2.7 vCPU-minutes."]}}